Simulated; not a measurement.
{"formula": "ZnHfN2", "space_group": "I4_1/amd", "property": "infrared spectrum", "method": {"name": "r²SCAN, from the harmonic vibrations at Γ and the Born charges", "program": "dft", "known_error": "In our tests of r²SCAN on 200 measured infrared and Raman lines of 41 crystals, half of the frequencies were within 1.6% and nine in ten within 7%, soft ones worst, but no intensity was compared with a measurement."}, "notes": ["Only a few kinds of bond are examined in naming a mode's motion, so it may also stretch others.", "The lines are at their harmonic, transverse frequencies, and a negative one is imaginary. Stability away from Γ wasn't calculated. Intensities are areas, averaged over directions and for a mole of the formula as it's written. A relative one has the largest as 100, and is null where symmetry forbids the line. Brackets give the direction of the field that is absorbed. Only the main shares of the kinetic energy are given.", "The values leave out spin–orbit coupling.", "The remaining notes are on the crystal's structure and ground state.", "The gap in r²SCAN is typically 20 to 30% too narrow, by our tests."], "structure": {"origin_choice": 2, "cell": {"a": 4.351, "c": 9.585}, "sites": [["Zn", "4a", 0, 0.75, 0.125], ["Hf", "4b", 0, 0.25, 0.375], ["N", "8e", 0, 0.25, 0.1445]], "relaxed_in": "r²SCAN", "starting_structure": "a calculated one from the Alexandria database"}, "values": {"infrared_active_lines": 5, "strongest_line_cm-1": null, "as_calculated_for_the_unstable_structure": {"strongest_line_cm-1": 266, "its_intensity_km_per_mol": 4856, "total_intensity_km_per_mol": 7925, "highest_polar_longitudinal_frequency_cm-1": 697, "lines": [{"frequency_cm-1": -87, "symmetry": "A2u (∥ c)", "relative_intensity": 12, "raman_active": false, "kinetic_energy": "Zn 69%, N 21%", "motion": "stretches Zn–N"}, {"frequency_cm-1": 73, "symmetry": "B1g", "relative_intensity": null, "raman_active": true, "kinetic_energy": "Zn 98%"}, {"frequency_cm-1": 114, "symmetry": "Eg", "relative_intensity": null, "raman_active": true, "kinetic_energy": "Hf 80%, Zn 19%"}, {"frequency_cm-1": 150, "symmetry": "Eu (⊥ c)", "relative_intensity": 0, "raman_active": false, "kinetic_energy": "Zn 69%, Hf 29%"}, {"frequency_cm-1": 153, "symmetry": "Eg", "relative_intensity": null, "raman_active": true, "kinetic_energy": "Zn 78%, Hf 19%"}, {"frequency_cm-1": 188, "symmetry": "B1g", "relative_intensity": null, "raman_active": true, "kinetic_energy": "Hf 99%"}, {"frequency_cm-1": 242, "symmetry": "A2u (∥ c)", "relative_intensity": 34, "raman_active": false, "kinetic_energy": "N 69%, Hf 24%", "motion": "stretches Hf–N"}, {"frequency_cm-1": 266, "symmetry": "Eu (⊥ c)", "relative_intensity": 100, "raman_active": false, "kinetic_energy": "N 89%", "motion": "stretches Zn–N"}, {"frequency_cm-1": 332, "symmetry": "Eg", "relative_intensity": null, "raman_active": true, "kinetic_energy": "N 98%", "motion": "stretches Zn–N"}, {"frequency_cm-1": 487, "symmetry": "B2u", "relative_intensity": null, "raman_active": false, "kinetic_energy": "N 100%", "motion": "stretches Hf–N and Zn–N"}, {"frequency_cm-1": 501, "symmetry": "A1g", "relative_intensity": null, "raman_active": true, "kinetic_energy": "N 100%", "motion": "stretches Hf–N and Zn–N"}, {"frequency_cm-1": 515, "symmetry": "B1g", "relative_intensity": null, "raman_active": true, "kinetic_energy": "N 99%", "motion": "stretches Hf–N and Zn–N"}, {"frequency_cm-1": 528, "symmetry": "Eu (⊥ c)", "relative_intensity": 17, "raman_active": false, "kinetic_energy": "N 99%", "motion": "stretches Hf–N"}, {"frequency_cm-1": 581, "symmetry": "Eg", "relative_intensity": null, "raman_active": true, "kinetic_energy": "N 100%", "motion": "stretches Hf–N"}]}}, "ground_state": {"method": "r²SCAN", "program": "dft", "energy_above_hull_meV_per_atom": 64, "magnetic_order": "none"}, "notes_on_the_results": {"notes": ["By symmetry, the optical modes are A1g + 3B1g + 4Eg, seen in Raman spectra alone; 2A2u + 3Eu, seen in infrared spectra alone; and B2u, seen in neither.", "No line or strength counts as a value, since the structure is unstable.", "The Born charges, as means over directions and each element's atoms, are 2.42 for Zn, 5.66 for Hf and −4.04 for N. A line's dipole needn't follow from the mean Born charges, since their principal values run from −5.21 to −3.12 for N.", "An imaginary frequency means that in r²SCAN the crystal would distort along that vibration. Moving the atoms along the vibration at 87i cm⁻¹ would lower the space group to I4_1md.", "The remaining notes are on the crystal's structure and ground state.", "The crystal lies 64 meV per atom above another structure of this formula, one from the Materials Project in space group P3m1."]}, "run_times": {"this_property": ["r²SCAN DFPT Γ-point phonons, permittivity and Born charges with their ground state (8 atoms, 144 k-points, further k-points of its own for the field's response): 22 s on 16 vCPUs (Intel Xeon)."]}}